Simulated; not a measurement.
{"formula": "Sc2MnFeGe2", "space_group": "Ibam", "property": "relaxed structure and formation energy", "method": {"name": "r²SCAN", "program": "dft", "known_error": "On magnetic metals in our tests, it missed measured formation enthalpies by 0.08 eV per atom and volumes by 2% on average. Its competing phases and elements may have used any of our builds. Put on one zero, their energies agreed within 0.13 meV per atom in nine of ten, but about one magnetic run in fifty ended in another state."}, "notes": ["A learned potential took the relaxation's first steps, and DFT finished it. No distortion of lower symmetry was looked for, except any that an order of spins or orbitals brings, so the crystal may be unstable against one.", "The hull is built from a list of measured and predicted phases of these elements, in the same method. Most of those were relaxed by a learned potential and then loosely by DFT, which in a few left the potential's cell as it was.", "In our tests the cohesive energies of 22 transition metals missed by 0.4 eV per atom on average, and a compound carries its elements' errors in proportion.", "The states at the Fermi level are averaged over about 0.1 eV.", "Our list of phases has no other structure of this formula, so none was compared.", "r²SCAN puts the magnetic metals Cr, Fe and Co too low in energy beside many of their compounds, so one that has been made can seem unstable, most of all where that element is among its competing phases. In our tests, the formation energies of CoSb, Co₂P, Zr₂Co, HfCo₂, FeGe, FeSi and Cr₃Si lay about 0.1 to 0.2 eV per atom above measured ones, but those of Pt's alloys with Cr or Fe (CrPt₃, FePt, FePt₃ and Fe₃Pt) lay about as far below.", "r²SCAN can give a metal moments that are too large, or that the real one lacks, and can choose the wrong order."], "structure": {"cell": {"a": 5.42, "b": 13.832, "c": 5.453}, "sites": [["Sc", "8j", 0.2463, 0.3317, 0], ["Mn", "4a", 0, 0, 0.25], ["Fe", "4b", 0.5, 0, 0.25], ["Ge", "8j", 0.2486, 0.6264, 0]], "relaxed_in": "r²SCAN", "before_relaxation": {"source": "a calculated one from the Alexandria database", "space_group": "Ibam", "cell": {"a": 5.367, "b": 13.639, "c": 5.373}, "sites": [["Sc", "8j", 0.249, 0.3319, 0], ["Mn", "4a", 0, 0, 0.25], ["Fe", "4b", 0.5, 0, 0.25], ["Ge", "8j", 0.2483, 0.6194, 0]]}}, "values": {"formation_energy_eV_per_atom": -0.629, "energy_above_hull_meV_per_atom": 13, "cohesive_energy_eV_per_atom": 4.58, "band_gap_eV": 0.0, "states_at_fermi_level_per_eV_per_atom": 0.34, "unenhanced_sommerfeld_coefficient_mJ_per_K2_per_mol_of_atoms": 0.8, "density_g_per_cm3": 5.62, "volume_Å3_per_atom": 17.03, "magnetic_order": "antiferromagnetic", "kind_of_order_is_decided_in_this_method": true, "net_moment_μB_per_formula_unit": 0.0, "dimensions_of_bonding": 3, "is_polar": false, "nearest_neighbours_Å": {"Fe–Ge": 2.59, "Mn–Ge": 2.6, "Sc–Ge": 2.74}, "neighbours": {"Sc": "5 Ge at 2.74 to 2.84 Å, 2 Fe at 3.01 Å, 2 Mn at 3.03 Å and 4 Sc (2 at 3.53 and 2 at 3.54 Å)", "Mn": "4 Ge at 2.60 Å, 2 Fe at 2.71 Å, 2 Mn at 2.73 Å and 4 Sc at 3.03 Å [cuboctahedron]", "Fe": "4 Ge at 2.59 Å, 2 Mn at 2.71 Å, 2 Fe at 2.73 Å and 4 Sc at 3.01 Å [cuboctahedron]", "Ge": "2 Fe at 2.59 Å, 2 Mn at 2.60 Å and 5 Sc at 2.74 to 2.84 Å"}, "shortest_distances_of_other_pairs_Å": {"Ge–Ge": 3.83}, "lowest_mixture_of_other_formulas": [{"formula": "ScMnGe", "space_group": "Pnma", "share_of_atoms": 0.5, "formation_energy_eV_per_atom": -0.687, "structure_is_by_analogy": true}, {"formula": "ScGe", "space_group": "Cmcm", "share_of_atoms": 0.333, "formation_energy_eV_per_atom": -0.895, "structure_is_from": "the Materials Project"}, {"formula": "Fe", "share_of_atoms": 0.167}], "energy_above_that_mixture_meV_per_atom": 13}, "notes_on_the_results": {"notes": ["The formation energy is relative to hcp Sc (ferromagnetic in r²SCAN, unlike the real metal; the moments lower that metal by about 40 meV per Sc atom), antiferromagnetic δ-Mn (lower in r²SCAN than its usual form), ferromagnetic bcc Fe and diamond Ge."]}, "run_times": {"relaxation_and_ground_state": ["The learned potential PET-OMat, first guess at the structure, which DFT may not use (12 atoms): 10 s on 4 vCPUs (AMD EPYC).", "r²SCAN single point, 7 runs (12 atoms, spin-polarised): from 19 s (72 k-points) to 55 s (200 k-points, light settings) on 4 vCPUs, summing to 4.2 min.", "r²SCAN single point, 19 runs (spin-polarised): from 9 s (12 atoms, 240 k-points, light settings) to 92 s (24 atoms, 120 k-points, light settings) on 16 vCPUs (AMD EPYC), summing to 11 min.", "r²SCAN relaxation, 4 runs (spin-polarised): from 25 s (12 atoms, 200 k-points, 6 steps) to 94 s (24 atoms, 240 k-points, 5 steps) on 16 vCPUs (AMD EPYC), summing to 3.0 min.", "r²SCAN single point with band energies (24 atoms, 240 k-points, bands at 130 k-points, spin-polarised): 76 s on 16 vCPUs (AMD EPYC).", "Together these used 4.5 vCPU-hours."]}}